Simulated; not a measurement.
{"material": "amorphous Zr₄₀La₃₈Ba₁₅Ge₇ oxide", "nominal_atomic_percent": {"Ba": 5.64, "Ge": 2.63, "La": 14.29, "O": 62.41, "Zr": 15.04}, "how_its_cells_were_made": "The learned potential PET-MAD-S 1.6 cooled 6 melts of about 98 atoms (starting temperature 3900 to 4300 K) at 85 to 96 K/ps, with its pressure corrected to DFT's, to 45% of their starting temperature, and then to 300 K in a few ps. VASP, in r²SCAN+rVV10 without spin, then relaxed each glass's atoms and volume at 0 K. Springs kept the hot anions from pairing. So fast a quench leaves more disorder than a real glass has, and the composition may really crystallise or unmix.", "cell": "Number 2 of 6. One cell's values scatter about the glass's.", "atoms_in_the_cell": {"Ba": 5, "Ge": 2, "La": 14, "O": 60, "Zr": 15}, "structure": {"method": "A learned potential's quench, last relaxed in r²SCAN+rVV10 by our DFT code.", "cubic_cell_side_angstrom": 11.542, "positions_angstrom": {"Ba": [[5.76, 6.01, 8.24], [10.62, 10.6, 9.76], [4.31, 9.84, 8.02], [6.19, 1.26, 4.16], [4.42, 3.74, 0.27]], "Ge": [[10.88, 6.74, 10.66], [2.55, 1.67, 2.72]], "La": [[1.93, 6.11, 2.53], [8.34, 1.62, 0.66], [9.68, 0.08, 5.28], [10.47, 8.17, 3.54], [0.12, 11.13, 2.09], [4.87, 7.64, 0.15], [0.11, 3.9, 4.81], [7.43, 8.73, 6.15], [1.9, 3.98, 8.71], [8.15, 4.06, 5.77], [2.07, 1.03, 6.07], [10.18, 6.57, 7.51], [2.69, 0.81, 10.48], [3.83, 9.38, 4.16]], "O": [[11.28, 5.96, 3.46], [11.53, 10.29, 4.41], [8.49, 0.46, 3.04], [2.26, 8.2, 7.09], [6.37, 4.04, 4.21], [3.41, 0.16, 3.0], [2.09, 3.08, 10.81], [6.4, 5.8, 0.36], [7.99, 0.3, 10.0], [1.25, 1.85, 3.94], [4.2, 2.48, 5.72], [7.49, 11.27, 6.02], [6.96, 11.22, 0.8], [10.61, 1.04, 0.55], [6.61, 7.78, 10.12], [0.05, 8.56, 8.19], [7.07, 9.94, 8.35], [11.38, 2.41, 9.63], [0.71, 5.68, 6.59], [2.96, 6.07, 8.31], [9.79, 3.61, 0.48], [9.33, 6.65, 9.85], [9.97, 2.3, 5.66], [0.26, 11.24, 7.05], [9.43, 0.71, 7.77], [1.33, 10.69, 11.45], [2.93, 1.66, 8.22], [7.97, 6.34, 6.6], [6.79, 3.19, 1.53], [4.41, 5.47, 6.02], [0.76, 2.85, 6.91], [6.96, 8.55, 1.16], [10.42, 8.36, 5.89], [0.35, 8.18, 10.7], [4.7, 5.49, 2.7], [10.3, 6.62, 0.75], [5.82, 10.48, 3.07], [8.83, 9.07, 10.92], [6.87, 2.41, 7.1], [9.34, 4.05, 3.66], [5.09, 10.05, 10.93], [8.32, 6.17, 2.11], [4.64, 3.81, 9.02], [1.57, 1.5, 1.27], [8.31, 9.11, 4.09], [5.4, 0.64, 8.5], [5.23, 8.68, 5.92], [0.42, 5.82, 9.6], [2.33, 4.82, 4.54], [0.51, 4.16, 1.69], [3.69, 9.27, 1.53], [0.93, 8.62, 2.1], [9.7, 4.19, 7.6], [2.64, 10.41, 5.84], [3.71, 2.96, 2.81], [2.37, 7.55, 4.44], [2.65, 6.81, 0.44], [4.32, 1.12, 0.42], [9.81, 9.78, 1.9], [2.96, 8.67, 9.98]], "Zr": [[1.9, 8.81, 0.42], [2.55, 6.37, 6.09], [1.69, 7.55, 8.97], [7.13, 9.97, 10.47], [8.07, 7.2, 0.08], [0.67, 9.44, 6.34], [4.31, 4.23, 4.44], [10.52, 2.41, 7.77], [10.09, 4.92, 2.04], [7.88, 10.1, 2.4], [7.41, 0.43, 7.97], [6.69, 4.97, 2.32], [0.14, 2.75, 0.19], [4.92, 10.94, 1.24], [4.87, 2.38, 7.71]]}}, "density": {"method": "The volume that VASP's r²SCAN+rVV10 gave after the learned potential's quench.", "known_error": "It was 4% from the measured density (root mean square) in 45 oxide glasses and dense films.", "g_per_cm3": 5.51}, "thermal_conductivity": {"method": "Calculated by the harmonic theory of Allen and Feldman, in r²SCAN+rVV10 without spin, by our plane-wave PAW DFT code. That relaxed the cell's atoms again at its volume, to 0.003 eV/Å, and found its force constants by perturbation theory, at 500 eV and Γ. They were interpolated to 4×4×4 wavevectors, with the long-ranged forces of the Born charges. A mode's diffusivity sums its couplings to the others by the heat flux, and we gave that sum's delta function a Gaussian's standard deviation of 0.97 meV, which is four spacings of the lower half of the modes. The modes have Bose–Einstein statistics, and the structure is frozen at every temperature. Anharmonicity, the long free paths of sound waves, any electrons' heat and a film's interfaces are left out.", "known_error": "It usually reads low, and it failed its check on films. For about 55 bulk oxide glasses at room temperature, it gave a median 0.8 of the measured value, and 0.65 to 1.1 for eight in ten. About a quarter of those were measured as diffusivities, which we multiplied by our own heat capacities. For 19 oxide and nitride films the median was 0.8 too, but that range was 0.5 to 1.6, and it predicted the changes between one laboratory's films no better than assuming none. In–Zn and In–Ga–Zn oxides read 0.45 to 0.75, and no oxide of Hf or Zr could be checked. Other temperatures are nearly unchecked, and the cold values can be much lower still, as Si₃N₄'s was at 100 K.", "at_300_k_w_per_m_k": 0.675, "along_x_y_and_z_at_300_k_w_per_m_k": [0.668, 0.65, 0.707], "by_temperature_w_per_m_k": {"100 K": 0.363, "150 K": 0.488, "200 K": 0.575, "250 K": 0.634, "300 K": 0.675, "400 K": 0.723, "500 K": 0.749, "600 K": 0.764}}, "dielectric_response": {"method": "Perturbation theory in r²SCAN+rVV10 by our DFT code, on a shifted 2×2×2 mesh, with the ions' part from the harmonic modes at Γ. One soft mode can dominate that part in a cell.", "known_error": "These weren't themselves checked against measurements. In 356 oxide cells both constants were a median 2% above those of a method in VASP, whose static constant erred by about 25% against measured oxides. That one was 1.6 to 1.8 times too high for five of nine films with much La or Zr, and only 0.4 to 0.6 of the four highest measured constants, those of Nb₂O₅, SrTa₂O₆, LaLuO₃ and a bismuth borate.", "electronic_dielectric_constant": 4.03, "static_dielectric_constant": 18.3, "mean_born_charges_e": {"Ba": 2.78, "Ge": 3.36, "La": 4.1, "O": -2.47, "Zr": 4.67}}, "run_times": ["r²SCAN+rVV10 relaxation, perturbation theory with a field and Allen–Feldman sums in our DFT code (96 atoms): 733 s on 16 vCPUs (AMD EPYC)."]}